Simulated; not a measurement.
{"formula": "Ba3Sr", "space_group": "P2/m", "property": "magnetic moments under pressure", "method": {"name": "r²SCAN, from cells of slightly less and more volume with the shape and atoms relaxed, at 0 K", "program": "dft", "known_error": "In our tests of r²SCAN on three strongly magnetic metals, the net moment's fall with pressure was within 12% of the measured one in two of them, but three times too small in YFe₂, and in 29 crystals whose d ln m/d ln V was 1 or more, another meta-GGA found no magnetic order in half, and typically differed by a factor of two in the rest."}, "caution": "Some of these results are doubtful; see the notes after them.", "structure": {"cell": {"a": 4.338, "b": 7.161, "c": 16.474, "beta": 96.17}, "sites": [["Ba", "2m", 0.2921, 0, 0.7531], ["Ba", "2n", 0.0833, 0.5, 0.3747], ["Ba", "2n", 0.3687, 0.5, 0.1231], ["Sr", "1a", 0, 0, 0], ["Sr", "1g", 0.5, 0, 0.5]], "relaxed_in": "r²SCAN", "starting_structure": "a calculated one from the Alexandria database"}, "values": {"log_moment_slope_with_log_volume": null, "hydrostatic_bulk_modulus_GPa": null}, "ground_state": {"method": "r²SCAN", "program": "dft", "energy_above_hull_meV_per_atom": 0, "magnetic_order": "antiferromagnetic"}, "notes_on_the_results": {"notes": ["Under pressure the cell's shape doesn't follow smoothly, so the numbers that follow may be far off, and don't count as results. With 2% less and more volume (steps of 0.02 in ln V), and the shape and atoms relaxed, in the same magnetic order, the pressure changes by +0.20 and −0.21 GPa, which is a bulk modulus of 10.3 GPa. Each 1% of volume changes a by 0.33%, b by 0.36% and c by 0.35%, and the angles too. The integral of the spin density's size, which is 0.60 μB per atom, changes by −0.27% when squeezed and by +1.53% when stretched. Those make no single slope, as where the spin state changes. The squeezed side alone gives a d ln m/d ln V of 0.13 and the stretched side 0.76, and neither counts as a result.", "Its elastic constants didn't settle whether the structure is mechanically stable, and these results are for it with its symmetry kept.", "The remaining notes are on the crystal's structure and ground state.", "The crystal's relaxation began in space group P2/m with 4 atoms in the primitive cell, and didn't keep that symmetry.", "DFT often gives a metal weak moments that the real one lacks, so this one's may not be real.", "Against the structure on which the magnetic orders were first compared, the lowest one's relaxation strains the crystal by up to 3.3% and shifts atoms by up to 0.19 Å."]}, "run_times": {"this_property": ["r²SCAN relaxation in a fixed cell, 9 runs (16 atoms, 90 k-points, spin-polarised): from 2.4 min (3 steps) to 4.7 min (5 steps) on 16 vCPUs (AMD EPYC), summing to 28 min."]}}